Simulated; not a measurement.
{"material": "amorphous SiO₂/largely crystalline HfO₂ with an oxide layer of 50% Sm and 50% Sr", "family": "dipole layers between amorphous silica and largely crystalline hafnia", "design": {"dopant": "Sm", "codopant": "Sr", "share": 50}, "added_cations_1e14_per_cm2": {"Sm": 3.63, "Sr": 3.63}, "method": "Learned potentials made this structure. NEP89 quenched the two films, and PET-MAD relaxed them, and then, with every mass set to 25 u, melted the middle of the stack at 5000 K, held it at 3200 K for 4.5 ps, cooled it to 1400 K in 9 ps and then to 100 K, and relaxed it. r²SCAN in our DFT code at 500 eV (PAW, Γ point, dipole correction) then relaxed it for up to 12 steps, towards 0.12 eV/Å. Atoms tagged 0 stayed where the potentials put them, and those tagged 2 moved as one body. The undoped stacks' and crystalline oxides' values were calculated beforehand in our DFT code, with the same PAW files. A threshold shift is the vacuum step of a blank, which is the same stack with a layer of HfO₂, less this stack's. The learned potential is poor for open 4f shells, so it melted Y in place of Sm, and only the DFT relaxation tells the two apart. There Sm is trivalent, with its 4f electrons held in the core, so their levels are left out of the gap.", "check_against_measurements": "This method missed its check: for six elements, differences between mean shifts were 0.32 V off, where 0.25 was allowed and predicting no change gives 0.44. That supports a large change's direction, and not its size. The other quantities are unchecked. No measured shift was compared for Sm. Measured with Sr alone, in other stacks: the most negative of five caps of unknown dose (Kirsch et al., Applied Physics Letters, 2008), whose shifts were 0.25 to 0.6 V in size (Sivasubramani et al., VLSI Symposium 2007).", "limits": "There is no silicon channel, gate metal or fixed charge, and the layer was put at the interface by hand. The potentials have no explicit long-range electrostatics. PET-MAD's energies favour large dipoles more than r²SCAN's do, so it probably exaggerates differences between layers. The slab's free faces can set its gap. The melt's height is fixed by an assumed volume for each oxide, which the added thickness mostly repeats.", "note": "This is one small glass. Its step scatters from glass to glass by 0.6 to 1.2 V, depending on the layer, so only the mean of many is a prediction. A state's shares are as our DFT code divides it among the atoms, and another division would give other shares.", "caution": "Some of these results are doubtful; see the notes after them.", "zero_of_the_shifts": "The blank only adds HfO₂ to HfO₂, which should shift nothing, yet its vacuum step lies 0.26 ± 0.05 V from that of the stack with no layer, for an unknown cause. So the zero of these shifts is unsure by about that much, and those from the blank were mostly more negative than the measured ones.", "threshold_shift_of_all_cells_V": {"mean": -0.923, "standard_error": 0.067, "cells": 128, "mean_from_the_stack_with_no_layer": -0.659}, "r2SCAN": {"vacuum_step_hafnia_less_silica_eV": -1.138, "slab_gap_eV": 4.084, "highest_filled_state_shares": {"O": 0.94, "Si": 0.01, "Hf": 0.04, "Sm": 0.0, "Sr": 0.0}, "lowest_empty_state_shares": {"O": 0.48, "Si": 0.0, "Hf": 0.14, "Sm": 0.35, "Sr": 0.02}, "threshold_shift_V": 0.222, "largest_force_left_eV_per_angstrom": 0.118, "dopants": {"Sm": {"effective_coordination_number": 5.24, "oxygen_bond_angstrom": 2.334, "share_of_its_oxygens_on_Si": 0.3, "share_of_its_oxygens_on_Hf": 0.75}, "Sr": {"effective_coordination_number": 5.23, "oxygen_bond_angstrom": 2.552, "share_of_its_oxygens_on_Si": 0.57, "share_of_its_oxygens_on_Hf": 0.48}}, "Si_O_Si_bridges": 44, "oxygens_on_one_Si": 9, "O_O_bonds": 0}, "structure_from_the_learned_potentials": {"cell_angstrom": [10.5, 10.5, 30.0], "elements": "O O O O O O O O O O Si O O Si O Si O Si Si Si O O Si O Si Si O O O O O O O O O Si Si Si Si O O O O Si Si Si Si O O O O O O Si O Si Si Si O Si Si O O O Si O O O O O O O O O Hf O O Hf O O O O Hf Hf O Hf Hf O O O O O O O Hf Hf Hf O O O Hf O O O O Hf O O O O O Hf Hf O O O O Hf O O O Hf Hf O O Hf Hf O O O Hf O Hf O O Hf Hf O Hf O Hf O O O Sm Sm O O O O Sm Sm O Sr O O O O Sr O Sr Sr", "tags": "111111010110011001101100110001111110100000001100101011010100010101000000212212122222111121121111122112211112221212222211212122112222211111212211111111111111111111", "positions_angstrom": [[3.506, 4.456, 12.731], [3.134, 7.089, 13.217], [9.082, 9.727, 10.962], [0.657, 0.806, 10.804], [9.875, 3.412, 10.495], [7.467, 3.571, 14.386], [4.453, 9.65, 7.139], [4.914, 3.698, 15.182], [8.537, 1.467, 6.69], [9.499, 5.753, 11.637], [3.113, 5.93, 12.143], [7.376, 3.233, 5.377], [0.946, 4.693, 7.379], [6.223, 2.715, 14.772], [5.854, 1.545, 13.661], [6.876, 3.673, 9.301], [5.668, 2.308, 6.902], [4.964, 0.571, 12.569], [0.713, 2.473, 10.612], [7.638, 4.477, 6.418], [7.58, 4.655, 10.358], [7.001, 2.108, 9.736], [7.037, 1.801, 6.163], [3.736, 7.984, 9.198], [3.436, 3.099, 15.574], [10.191, 10.25, 9.934], [4.227, 7.091, 6.791], [0.634, 2.072, 6.971], [2.06, 8.692, 7.272], [1.556, 5.794, 11.659], [6.432, 1.809, 16.137], [4.104, 6.071, 10.87], [0.202, 8.002, 12.221], [1.493, 2.841, 11.99], [0.1, 6.039, 14.032], [10.15, 5.696, 7.403], [0.276, 6.383, 12.456], [1.544, 3.213, 7.708], [5.978, 0.838, 9.55], [6.539, 0.26, 5.786], [0.088, 8.867, 9.105], [5.784, 6.479, 8.768], [7.687, 3.846, 7.916], [4.573, 2.698, 8.028], [6.481, 8.15, 12.458], [4.901, 7.129, 9.972], [0.469, 8.68, 7.523], [9.09, 5.178, 6.278], [5.923, 7.943, 10.946], [5.279, 3.87, 8.943], [5.935, 7.094, 13.546], [10.352, 9.984, 6.747], [3.965, 1.885, 12.046], [9.399, 8.962, 12.363], [9.738, 0.863, 8.878], [2.972, 2.954, 12.658], [5.798, 6.813, 7.161], [9.198, 4.902, 10.301], [4.536, 1.378, 8.984], [9.944, 0.983, 7.277], [3.575, 8.362, 7.609], [8.105, 8.001, 12.618], [6.461, 5.6, 6.332], [2.623, 2.588, 14.267], [6.073, 9.755, 7.002], [5.641, 0.298, 11.042], [9.519, 5.755, 8.896], [6.605, 8.215, 6.85], [3.15, 3.108, 7.368], [6.627, 10.364, 8.418], [1.504, 2.949, 9.296], [10.481, 7.232, 7.006], [4.702, 1.321, 22.805], [1.287, 4.418, 19.127], [1.199, 8.042, 24.195], [1.197, 9.296, 22.612], [8.339, 8.922, 19.206], [6.448, 5.457, 23.094], [4.58, 1.689, 19.144], [1.202, 6.57, 22.807], [6.448, 4.082, 24.565], [8.195, 9.298, 22.612], [9.949, 5.459, 23.095], [4.701, 2.79, 24.196], [2.553, 7.951, 19.882], [10.095, 2.395, 17.4], [0.473, 3.338, 20.577], [1.56, 9.098, 16.021], [8.198, 6.573, 22.805], [0.926, 9.56, 18.489], [9.396, 2.479, 19.549], [1.202, 4.044, 22.615], [5.739, 8.316, 20.3], [10.165, 5.218, 20.966], [2.958, 2.957, 18.748], [1.197, 6.323, 19.963], [1.154, 9.447, 20.476], [2.951, 1.642, 24.622], [2.948, 4.083, 24.573], [1.341, 2.03, 18.054], [4.606, 5.684, 16.978], [9.944, 1.644, 24.622], [2.951, 6.894, 24.623], [6.383, 5.734, 20.879], [6.452, 10.468, 18.527], [4.813, 10.17, 20.136], [10.112, 4.17, 16.545], [6.448, 9.334, 24.57], [8.199, 1.326, 22.796], [4.699, 6.572, 22.803], [2.952, 10.415, 20.965], [9.946, 0.208, 23.096], [4.634, 6.561, 20.24], [6.448, 6.891, 24.622], [9.949, 6.894, 24.621], [4.705, 9.297, 22.61], [4.696, 4.045, 22.614], [2.948, 0.208, 23.095], [6.393, 6.332, 16.543], [8.972, 0.65, 17.81], [1.198, 1.32, 22.812], [2.588, 8.331, 17.682], [4.7, 8.042, 24.194], [8.666, 8.716, 16.287], [2.949, 9.335, 24.564], [8.199, 2.792, 24.191], [5.128, 0.662, 17.22], [10.386, 1.014, 15.841], [8.199, 4.05, 22.609], [6.454, 1.641, 24.619], [8.198, 8.042, 24.196], [9.947, 4.085, 24.566], [6.451, 0.205, 23.094], [2.947, 5.687, 20.98], [1.197, 6.792, 17.942], [10.281, 9.768, 16.825], [8.33, 0.389, 19.659], [6.552, 0.58, 20.937], [1.199, 2.793, 24.199], [3.879, 9.811, 18.28], [2.95, 5.455, 23.099], [9.944, 9.335, 24.567], [9.965, 0.106, 20.915], [2.331, 2.599, 20.543], [4.323, 8.383, 14.411], [6.851, 8.376, 17.492], [3.592, 1.93, 16.659], [5.577, 9.527, 16.083], [9.656, 10.012, 13.518], [4.437, 4.597, 18.782], [8.09, 7.642, 20.827], [1.023, 5.661, 16.037], [6.071, 9.597, 13.102], [1.39, 0.292, 13.912], [3.734, 10.248, 13.336], [3.349, 7.044, 16.126], [4.515, 7.162, 18.319], [2.817, 4.354, 16.402], [5.888, 3.165, 20.602], [10.416, 7.791, 20.599], [7.917, 5.842, 14.458], [7.716, 0.08, 14.761]]}, "structure_after_r2SCAN": {"cell_angstrom": [10.5, 10.5, 30.0], "elements": "O O O O O O O O O O Si O O Si O Si O Si Si Si O O Si O Si Si O O O O O O O O O Si Si Si Si O O O O Si Si Si Si O O O O O O Si O Si Si Si O Si Si O O O Si O O O O O O O O O Hf O O Hf O O O O Hf Hf O Hf Hf O O O O O O O Hf Hf Hf O O O Hf O O O O Hf O O O O O Hf Hf O O O O Hf O O O Hf Hf O O Hf Hf O O O Hf O Hf O O Hf Hf O Hf O Hf O O O Sm Sm O O O O Sm Sm O Sr O O O O Sr O Sr Sr", "tags": "111111010110011001101100110001111110100000001100101011010100010101000000212212122222111121121111122112211112221212222211212122112222211111212211111111111111111111", "positions_angstrom": [[3.446, 4.503, 12.753], [3.032, 7.148, 12.998], [9.023, 9.713, 10.908], [0.634, 0.788, 10.809], [9.876, 3.396, 10.507], [7.586, 3.482, 14.276], [4.453, 9.65, 7.139], [5.04, 3.581, 15.142], [8.537, 1.467, 6.69], [9.462, 5.728, 11.618], [3.062, 5.912, 12.019], [7.376, 3.233, 5.377], [0.946, 4.693, 7.379], [6.372, 2.621, 14.722], [5.941, 1.459, 13.638], [6.876, 3.673, 9.301], [5.668, 2.308, 6.902], [5.014, 0.571, 12.531], [0.714, 2.462, 10.605], [7.638, 4.477, 6.418], [7.575, 4.645, 10.358], [7.001, 2.106, 9.727], [7.037, 1.801, 6.163], [3.736, 7.984, 9.198], [3.577, 2.923, 15.523], [10.166, 10.239, 9.924], [4.227, 7.091, 6.791], [0.634, 2.072, 6.971], [2.06, 8.692, 7.272], [1.521, 5.728, 11.493], [6.615, 1.719, 16.086], [4.088, 5.974, 10.773], [0.183, 7.964, 12.047], [1.555, 2.772, 11.967], [0.159, 6.033, 13.911], [10.15, 5.696, 7.403], [0.288, 6.36, 12.341], [1.544, 3.213, 7.708], [5.978, 0.838, 9.55], [6.539, 0.26, 5.786], [0.088, 8.867, 9.105], [5.784, 6.479, 8.768], [7.687, 3.846, 7.916], [4.573, 2.698, 8.028], [6.446, 8.089, 12.456], [4.882, 7.099, 9.956], [0.469, 8.68, 7.523], [9.09, 5.178, 6.278], [5.883, 7.893, 10.948], [5.279, 3.87, 8.943], [5.905, 7.028, 13.53], [10.352, 9.984, 6.747], [4.115, 1.982, 12.006], [9.374, 8.896, 12.273], [9.738, 0.863, 8.878], [3.041, 2.962, 12.623], [5.798, 6.813, 7.161], [9.189, 4.881, 10.283], [4.536, 1.378, 8.984], [9.944, 0.983, 7.277], [3.575, 8.362, 7.609], [8.079, 7.957, 12.579], [6.461, 5.6, 6.332], [2.709, 2.543, 14.213], [6.073, 9.755, 7.002], [5.666, 0.264, 11.019], [9.519, 5.755, 8.896], [6.605, 8.215, 6.85], [3.15, 3.108, 7.368], [6.627, 10.364, 8.418], [1.504, 2.949, 9.296], [10.481, 7.232, 7.006], [4.913, 1.048, 22.669], [1.47, 4.199, 19.038], [1.411, 7.769, 24.058], [1.408, 9.023, 22.475], [8.581, 8.732, 19.062], [6.66, 5.185, 22.958], [4.737, 1.482, 19.037], [1.413, 6.298, 22.671], [6.659, 3.81, 24.428], [8.407, 9.025, 22.476], [10.161, 5.186, 22.958], [4.913, 2.518, 24.06], [2.784, 7.712, 19.768], [10.254, 2.172, 17.224], [0.596, 3.108, 20.437], [1.847, 8.89, 15.867], [8.41, 6.301, 22.668], [1.168, 9.348, 18.334], [9.541, 2.266, 19.375], [1.414, 3.772, 22.478], [5.959, 8.054, 20.079], [10.306, 5.021, 20.829], [3.099, 2.745, 18.634], [1.417, 6.102, 19.863], [1.375, 9.256, 20.33], [3.163, 1.37, 24.486], [3.16, 3.811, 24.437], [1.519, 1.858, 17.832], [4.79, 5.426, 16.851], [10.156, 1.371, 24.486], [3.163, 6.622, 24.486], [6.58, 5.449, 20.734], [6.691, 10.349, 18.42], [5.042, 9.915, 20.024], [10.231, 3.945, 16.388], [6.66, 9.062, 24.434], [8.411, 1.053, 22.66], [4.911, 6.3, 22.667], [3.181, 10.16, 20.839], [10.158, -0.065, 22.959], [4.831, 6.286, 20.087], [6.66, 6.619, 24.485], [10.161, 6.621, 24.484], [4.917, 9.024, 22.473], [4.908, 3.773, 22.477], [3.16, -0.064, 22.958], [6.591, 6.033, 16.448], [9.217, 0.388, 17.657], [1.41, 1.048, 22.675], [2.798, 8.1, 17.592], [4.912, 7.769, 24.058], [8.899, 8.497, 16.14], [3.161, 9.062, 24.427], [8.411, 2.519, 24.054], [5.326, 0.511, 17.152], [10.584, 0.819, 15.674], [8.411, 3.777, 22.472], [6.665, 1.368, 24.483], [8.41, 7.77, 24.059], [10.159, 3.813, 24.43], [6.663, -0.067, 22.958], [3.16, 5.428, 20.851], [1.364, 6.607, 17.869], [10.522, 9.556, 16.638], [8.545, 0.16, 19.511], [6.755, 0.327, 20.824], [1.411, 2.521, 24.062], [4.139, 9.56, 18.166], [3.162, 5.183, 22.963], [10.156, 9.062, 24.431], [10.204, -0.094, 20.775], [2.383, 2.266, 20.366], [4.198, 8.387, 14.372], [6.99, 8.145, 17.411], [3.772, 1.69, 16.514], [5.767, 9.408, 15.976], [9.689, 9.924, 13.428], [4.654, 4.374, 18.678], [8.372, 7.243, 20.604], [1.158, 5.511, 15.896], [6.036, 9.542, 13.066], [1.372, 0.359, 13.62], [3.714, 10.32, 13.227], [3.49, 6.768, 16.019], [4.694, 6.919, 18.172], [2.96, 4.113, 16.433], [6.162, 2.918, 20.417], [10.672, 7.59, 20.455], [7.991, 5.759, 14.314], [7.788, -0.093, 14.714]]}, "notes_on_the_results": {"known_limit": "Where our DFT code holds a lanthanide's 4f shell in the core, it uses pslibrary's PAW files with an added f projector. That projector was set by agreement with VASP, so a repeat in VASP isn't wholly independent. "}, "run_times": ["melt and quench of 2 cells with the learned potential PET-MAD, 64 runs (162 atoms): 2,085 to 5,682 s each on 4 vCPUs (AMD EPYC, Intel Xeon).", "r²SCAN relaxation in our DFT code, 128 runs (162 atoms): 158 to 825 s each on 16 vCPUs (AMD EPYC, Intel Xeon).", "HSE06 single point in our DFT code, 4 runs (162 atoms): 717 to 1,024 s each on 16 vCPUs (Intel Xeon)."]}